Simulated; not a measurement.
{"series": "Ta in place of Al at the grain boundaries of IrAl (CsCl type)", "what_changes": "the boundary", "about": "These values are gathered from the members' own records, and the series may have further members that aren't given here. A pair of members is compared in the methods that have both. The methods disagree on it if two put it in opposite orders, each by more than any stated margin, and it's otherwise too close to tell if one is within that margin. Signs are counted likewise. A percentage is null where the mean size is within the margin. Agreement between methods doesn't show that they're right.", "quantities": [{"quantity": "segregation energy, in eV: the guest's lowest form at the boundary less its lowest in the bulk, so negative where it's bound", "methods_and_checks": ["r²SCAN relaxations, from a learned potential's search, with the other methods as single points on those structures, scaled to their own lattices. They're at 0 K, with one guest in a small periodic cell. A guest is kept to its named sort of site, in the bulk too, though it may prefer another. In our tests on 6 cases in conducting compounds, twice the area moved the lowest segregation energy by 0.03 eV on average (3% of the mean size, and at most 0.05 eV), and the change in the work of separation by 0.02 eV on average (2% of the mean size, and at most 0.03 eV). Harder searches on other potentials found a form over 0.05 eV lower, in the bulk or at the boundary, in 1 of 20 random cases, and on the faces in 1 of 20. The wider cells were of NiAl, RuAl and TiN, the searches were in those, ZrN and TaN, and neither had a silicide or an antisite. Too few measurements could be compared to pass or fail our segregation energies in conducting compounds. Against the only one, a loosely measured free energy in NiAl, r²SCAN bound the guest too strongly, by 438% of the measured size."], "members": [{"member": "Σ3 (112)[1-10] symmetric tilt boundary", "r²SCAN": -0.94, "PBEsol": -0.93, "RPBE": -0.86}, {"member": "Σ5 (310)[001] symmetric tilt boundary", "r²SCAN": -1.69, "PBEsol": -1.56, "RPBE": -1.45}, {"member": "Σ3 (111)[1-10] symmetric tilt boundary", "r²SCAN": -2.34, "PBEsol": -2.18, "RPBE": -2.01}], "agreement": {"margin": 0.05, "all methods": {"on_each_member's_sign": {"agree": 3, "disagree": 0}, "on_each_pair's_order": {"agree": 3, "disagree": 0}}, "PBEsol against r²SCAN": {"on_each_member's_sign": {"agree": 3, "disagree": 0}, "on_each_pair's_order": {"agree": 3, "disagree": 0}, "mean_difference": 0.1, "mean_absolute_difference_as_percent_of_the_mean_size": 6.0, "mean_absolute_difference_in_changes_between_members_as_percent_of_their_mean_size": 10.7}, "RPBE against r²SCAN": {"on_each_member's_sign": {"agree": 3, "disagree": 0}, "on_each_pair's_order": {"agree": 3, "disagree": 0}, "mean_difference": 0.217, "mean_absolute_difference_as_percent_of_the_mean_size": 13.1, "mean_absolute_difference_in_changes_between_members_as_percent_of_their_mean_size": 17.9}}}, {"quantity": "change in the ideal work of separation, in eV for each guest, when the boundary is parted into two free faces, with the guest in its lowest form on or just under either face", "methods_and_checks": ["r²SCAN relaxations, from a learned potential's search, with the other methods as single points on those structures, scaled to their own lattices. They're at 0 K, with one guest in a small periodic cell. A guest is kept to its named sort of site, in the bulk too, though it may prefer another. In our tests on 6 cases in conducting compounds, twice the area moved the lowest segregation energy by 0.03 eV on average (3% of the mean size, and at most 0.05 eV), and the change in the work of separation by 0.02 eV on average (2% of the mean size, and at most 0.03 eV). Harder searches on other potentials found a form over 0.05 eV lower, in the bulk or at the boundary, in 1 of 20 random cases, and on the faces in 1 of 20. The wider cells were of NiAl, RuAl and TiN, the searches were in those, ZrN and TaN, and neither had a silicide or an antisite. Too few measurements could be compared to pass or fail our changes to cohesion in conducting compounds. r²SCAN had the right sign for 0 of 2 guests that mechanical tests find to strengthen NiAl's boundaries, or for 2 of 2 with the guest left where the cut finds it. No other compound was checked."], "members": [{"member": "Σ3 (112)[1-10] symmetric tilt boundary", "r²SCAN": -0.83, "PBEsol": -0.7, "RPBE": -0.66}, {"member": "Σ5 (310)[001] symmetric tilt boundary", "r²SCAN": 0.0, "PBEsol": -0.02, "RPBE": -0.03}, {"member": "Σ3 (111)[1-10] symmetric tilt boundary", "note": "So its faces are metastable, and the value of a guest that disturbs them is unsure by up to about 0.3 eV.", "r²SCAN": 0.38, "PBEsol": 0.41, "RPBE": 0.36}], "agreement": {"margin": 0.05, "all methods": {"on_each_member's_sign": {"agree": 2, "disagree": 0, "too_close_to_tell": 1}, "on_each_pair's_order": {"agree": 3, "disagree": 0}}, "PBEsol against r²SCAN": {"on_each_member's_sign": {"agree": 2, "disagree": 0, "too_close_to_tell": 1}, "on_each_pair's_order": {"agree": 3, "disagree": 0}, "mean_difference": 0.0467, "mean_absolute_difference_as_percent_of_the_mean_size": 14.9, "mean_absolute_difference_in_changes_between_members_as_percent_of_their_mean_size": 12.4}, "RPBE against r²SCAN": {"on_each_member's_sign": {"agree": 2, "disagree": 0, "too_close_to_tell": 1}, "on_each_pair's_order": {"agree": 3, "disagree": 0}, "mean_difference": 0.04, "mean_absolute_difference_as_percent_of_the_mean_size": 18.2, "mean_absolute_difference_in_changes_between_members_as_percent_of_their_mean_size": 16.5}}}]}